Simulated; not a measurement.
{"formula": "Sr2NiIrGe2", "space_group": "Ibam", "property": "Mössbauer parameters", "of": {"nucleus": "193Ir"}, "method": {"name": "r²SCAN+rVV10", "program": "dft", "known_error": "These runs use's own PAW data, which differ from the ground state's."}, "notes": ["Spin–orbit coupling is left out, which can move the gradients at and beside Ir. In our tests it moved some heavy elements' by next to nothing, and Bi's in Bi₂Se₃ by over half."], "structure": {"cell": {"a": 5.655, "b": 17.604, "c": 5.829}, "sites": [["Sr", "8j", 0.248, 0.3474, 0], ["Ni", "4a", 0, 0, 0.25], ["Ir", "4b", 0.5, 0, 0.25], ["Ge", "8j", 0.2387, 0.0743, 0]], "relaxed_in": "r²SCAN+rVV10", "starting_structure": "a calculated one from the Alexandria database"}, "values": {"sites": {"Ir": {"isomer_shift_mm_per_s": -0.16, "quadrupole_splitting_mm_per_s": -1.28, "Vzz_1e21_V_per_m2": -8.2, "asymmetry": 0.3, "Vzz_axis": "along c"}}}, "ground_state": {"method": "r²SCAN+rVV10", "program": "dft", "energy_above_hull_meV_per_atom": 32, "magnetic_order": "none"}, "notes_on_the_results": {"notes": ["The parameters are for atoms at rest. Velocities are for the γ ray of 73 keV. The splitting has the sign of eQVzz, for the ground level's tabulated quadrupole moment Q of +751 mb (Stone, IAEA, INDC(NDS)-0833, 2021).", "By Löwdin's projections in the DFT code, Ir's d orbitals hold 8.06 electrons, and dxy + dx²−y² − (dxz + dyz)/2 − dz² is +0.08, with z along the axis of Vzz. These counts move charge from anions to cations, so they compare only between sites with like neighbours, and to about 0.03 electron. A positive imbalance makes Vzz more positive, but uneven p orbitals, which aren't counted, often outweigh it.", "The isomer shift is against Ir metal, from the density at the nucleus by a straight line that is fitted to the measured shifts of 7 sites. So few sites make the known error itself unsure, and five of them are complex ions, which we calculated in salts of our own choice."]}, "run_times": {"this_property": ["r²SCAN+rVV10 single point with electric field gradients (12 atoms, 720 k-points): 76 s on 4 vCPUs (Intel Xeon).", "r²SCAN+rVV10 single point with electric field gradients on a coarser k-mesh as a check (12 atoms, 288 k-points): 44 s on 4 vCPUs (Intel Xeon).", "r²SCAN+rVV10 single point (12 atoms, 288 k-points): 22 s on 16 vCPUs (AMD EPYC).", "Together these used 14 vCPU-minutes."]}}